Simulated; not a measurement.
{"formula": "V4Al23", "space_group": "P6_3/mmc", "property": "surface energy and work function", "of": {"face": "(1 0 -1 1)", "terminations": ["2 Al (out of 5 Al), with VAl2 at 0.36 Å beneath it as cut", "3 Al (out of 5 Al), with 3 Al at 0.20 Å, 2 Al at 1.18 Å, 2 V at 1.31 Å, VAl6 at 1.49 Å, 2 V at 1.68 Å, 2 Al at 1.80 Å, 3 Al at 2.79 Å, 5 Al at 3.02 Å and VAl2 at 3.44 Å beneath it as cut"]}, "method": {"name": "r²SCAN on a slab", "program": "dft", "known_error": "In our r²SCAN tests, work functions were 0.2 eV too low on average and up to 0.7 (37 faces of 16 crystals), and five elements' mean surface energies within 21% of measurement; compounds' are untested."}, "notes": ["The surface stress is rough: in our test on one face of a metal, it went from 0.8 to 1.9 N/m with the mesh and the thickness.", "The cut shares one plane's atoms unevenly between the two sides, and a face that ends in a whole plane can have very different values.", "The cut breaks 40.5 Al–Al (2.72 to 2.95 Å), 10.8 V–Al (2.52 to 2.82 Å) and 1.4 V–V (2.60 Å) bonds per nm², for the two new faces together.", "The slab's two sides differ, so its energy and stress are their means, and any pair of numbers is in the order of the terminations.", "The slab is bare and stoichiometric. A learned potential (PET-OMat) chose its cut and starting positions, from which r²SCAN relaxed it, with its middle held. A reconstruction may have been missed, and no other thickness was tried."], "structure": {"cell": {"a": 7.621, "c": 16.919}, "sites": [["V", "2a", 0, 0, 0], ["V", "6h", 0.2197, 0.4394, 0.25], ["Al", "4f", "1/3", "2/3", 0.1151], ["Al", "6h", 0.874, 0.748, 0.25], ["Al", "12k", 0.1249, 0.2498, 0.1167], ["Al", "12k", 0.2102, 0.4204, 0.5297], ["Al", "12k", 0.459, 0.918, 0.6662]], "relaxed_in": "r²SCAN", "starting_structure": "a calculated one from the Materials Project", "slab": {"atoms": 108, "thickness_A": 12.3, "surface_cell": {"a": 7.62, "b": 18.56, "gamma": 78.1}}}, "values": {"mean_surface_energy_J_per_m2": 1.51, "work_function_eV": [4.07, 4.18], "mean_tensile_surface_stress_averaged_over_directions_N_per_m": 1.6, "outer_atoms_move_out_from_slab_middle_A": [{"Al": -0.13}, {"Al": {"least": -0.25, "greatest": -0.15}}]}, "ground_state": {"method": "r²SCAN", "program": "dft", "energy_above_hull_meV_per_atom": 21, "magnetic_order": "none"}, "notes_on_the_results": {"notes": ["Another cut of this face gives 1.46 J/m², as the mean of its two sides."]}, "run_times": {"this_property": ["The learned potential PET-OMat, first guess at the structure, which DFT may not use (54 atoms): 7 s on 4 vCPUs (Intel Xeon).", "The learned potential PET-OMat, screening and relaxations of candidate slabs, 4 runs: from 89 s (at most 112 atoms, 1 face) to 3.2 min (at most 200 atoms, 4 faces) on 16 vCPUs, summing to 9.6 min.", "r²SCAN relaxation in a fixed cell, 5 runs (cell with vacuum): from 53 s (54 atoms, 25 k-points, 4 steps) to 29 min (108 atoms, 10 k-points, 7 steps) on 16 vCPUs, summing to 72 min.", "r²SCAN single point, 9 runs: from 17 s (54 atoms, 256 k-points) to 9.4 min (108 atoms, 24 k-points, cell with vacuum) on 16 vCPUs, summing to 39 min.", "Together these used 32 vCPU-hours.", "These runs were for 5 cuts of its faces together."]}}